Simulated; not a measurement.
{"conductor": "Pt (fcc)", "space_group": "Fm-3m (225)", "shape": "a free-standing (111) film", "atoms_in_the_bare_cut's_repeat": "Pt3", "cover_on_the_upper_face": "F", "nominal_thickness_nm_at_PBEsol's_lattice": 0.68, "series": ["The (111) films of Pt (fcc), with F on the upper face", "Covers on the 0.68 nm (111) film of Pt (fcc)"], "about": "The ballistic conductance counts the channels that are open along the current, with the atoms at rest. It's the most that this perfect periodic structure could pass, with ideal contacts, and isn't a resistivity: a real line conducts far less once it's longer than a mean free path, and roughness can scatter its surface's states most.", "method": "Plane-wave PAW DFT in VASP, in PBEsol, r²SCAN, RPBE and PBEsol+SOC, at 450 eV, with the datasets F and Pt, about 13 Å of vacuum and no dipole correction. The structure is PBEsol's, and in r²SCAN and RPBE it's scaled evenly to that method's own bulk volume, without being relaxed again. PBEsol+SOC adds spin–orbit coupling to PBEsol's converged potential, without further self-consistency. The self-consistent run, which gives the work function, has a Gaussian smearing of 0.06 eV, and k-points that span 60 Å or more. In its fixed potential we took the bands and their slopes at 2988 k-points in PBEsol, on a mesh that is 3 times as fine near the Fermi level. Our own script then continued each level linearly across its cell of that mesh, found the chemical potential at 300 K, and averaged the number of open channels over the electrons' energies. The bulk's values are calculated likewise, along the same direction. The nominal thickness is that of a layer that holds the conductor's atoms at the bulk's mean volume for an atom. The adsorption energy is over the bare film and half of a molecule of F2, at 0 K and with no zero-point energy, so a negative one binds. 1 fΩ m² is 10⁻¹⁵ Ω m², and one quantum is 77.5 µS.", "structure_found_by": "It's a flat cut through the crystal. It keeps PBEsol's bulk lattice along its plane, in the shortest repeat. PBEsol relaxed all its atoms, both as cut and from a shaken start with no symmetry. The shaken one ended no lower, to within 4 meV, so PBEsol then relaxed the other. Longer repeats and other packings weren't searched, so it needn't be the lowest form, and a real film might reconstruct or break up. One F atom in each 2 of those repeats was then set on the upper face at 6 places in turn, and the whole film was shaken and relaxed in PBEsol. Those ended up to 0.08 eV apart, and PBEsol relaxed the lowest, in any symmetry that it nearly had and that cost it no energy. It did the same for the next that was over 0.02 eV higher, and this is the lower of the two. Other coverages, other orders and starts beneath the face weren't tried. The cover has one atom in every 2 repeats of the bare film, or 7.5 per nm². It's perfectly ordered, so it changes the bands but scatters nothing. Its atoms lie 2.8 Å apart, in rows that are 4.8 Å apart and run at 60° to [10-1] and 30° to [1-21]. PBEsol's relaxation has 0.1 eV of smearing, and k-points that span 40 Å or more. With those it also tried a start with parallel moments and one with mixed signs. No moment of 0.1 μB stayed that lowers the cell by 3 meV, so the final runs start with no spin.", "tests": "Our sums gave free electrons' exact conductance within 1% in one, two and three dimensions, but they can miscount at a node or a small gap, usually upwards, unless the mesh there is very fine. Several metals' bulk conductances are within about 1% of those that a second code, our DFT code, gave by another method, and CoSi's and CuAl2's within 3%. A finer mesh moved most tested bulks' by at most about 1%. In seven films, of Cu, Ru, Mo, NiAl, MoP, CoSi and NbAs, a cutoff of 600 eV, 5 Å more vacuum, denser k-points or a finer mesh for the bands moved r²SCAN's conductance by at most 1.1%, its excess energy by 0.4% and its work function by 0.03 eV (0.7%). ", "lab_check": "The conductance hasn't been checked against measurements. The work functions missed our check, on 24 clean faces of ten elements, in films of 1.5 nm or more, against Derry, Kern and Worth's recommended values (as arXiv:1902.07811 quotes them). On average r²SCAN's were 0.28 eV (5.9%) off, PBEsol's 0.20 eV (4.2%) and RPBE's 0.41 eV (8.7%), mostly too low, where our mark was 5%. Their changes between faces were 38 to 43% off, against a mark of 35%, though about 89% had the right sign.", "results": {"PBEsol": {"ballistic_conductance_along": {"[10-1]": {"in_quanta_of_2e2_over_h_per_nm_of_width": 13.1, "per_area_of_the_cross_section_per_fOhm_m2": 1.49, "the_bulk's_per_fOhm_m2": 2.14, "over_the_bulk's": 0.699, "over_the_bare_film's": 0.781, "quanta_with_the_chemical_potential_shifted_by_eV": {"-0.2": 13.4, "-0.1": 13.4, "+0.1": 12.4, "+0.2": 11.5}, "conductivity_over_the_bulk's_if_all_states_had_one_lifetime": 0.583}, "[1-21]": {"in_quanta_of_2e2_over_h_per_nm_of_width": 14.3, "per_area_of_the_cross_section_per_fOhm_m2": 1.63, "the_bulk's_per_fOhm_m2": 2.17, "over_the_bulk's": 0.754, "over_the_bare_film's": 0.904, "quanta_with_the_chemical_potential_shifted_by_eV": {"-0.2": 14.1, "-0.1": 14.9, "+0.1": 12.3, "+0.2": 10.9}, "conductivity_over_the_bulk's_if_all_states_had_one_lifetime": 0.63}}, "density_of_states_at_the_chemical_potential_per_eV_and_atom_of_the_conductor": 1.64, "the_bulk's_density_of_states": 2.0, "mean_of_the_two_faces'_work_functions_eV": 6.36, "adsorption_energy_eV_per_atom": -1.98}, "r²SCAN": {"lengths_scaled_by": 1.0068, "ballistic_conductance_along": {"[10-1]": {"in_quanta_of_2e2_over_h_per_nm_of_width": 13.0, "per_area_of_the_cross_section_per_fOhm_m2": 1.47, "the_bulk's_per_fOhm_m2": 2.03, "over_the_bulk's": 0.725, "over_the_bare_film's": 0.818, "quanta_with_the_chemical_potential_shifted_by_eV": {"-0.2": 13.0, "-0.1": 13.0, "+0.1": 12.2, "+0.2": 11.3}, "conductivity_over_the_bulk's_if_all_states_had_one_lifetime": 0.604}, "[1-21]": {"in_quanta_of_2e2_over_h_per_nm_of_width": 13.9, "per_area_of_the_cross_section_per_fOhm_m2": 1.58, "the_bulk's_per_fOhm_m2": 2.06, "over_the_bulk's": 0.768, "over_the_bare_film's": 0.925, "quanta_with_the_chemical_potential_shifted_by_eV": {"-0.2": 13.8, "-0.1": 14.7, "+0.1": 11.9, "+0.2": 10.7}, "conductivity_over_the_bulk's_if_all_states_had_one_lifetime": 0.646}}, "density_of_states_at_the_chemical_potential_per_eV_and_atom_of_the_conductor": 1.57, "the_bulk's_density_of_states": 1.97, "mean_of_the_two_faces'_work_functions_eV": 6.45, "adsorption_energy_eV_per_atom": -2.17}, "RPBE": {"lengths_scaled_by": 1.0189, "ballistic_conductance_along": {"[10-1]": {"in_quanta_of_2e2_over_h_per_nm_of_width": 12.9, "per_area_of_the_cross_section_per_fOhm_m2": 1.45, "the_bulk's_per_fOhm_m2": 2.01, "over_the_bulk's": 0.72, "over_the_bare_film's": 0.8, "quanta_with_the_chemical_potential_shifted_by_eV": {"-0.2": 13.0, "-0.1": 13.2, "+0.1": 12.0, "+0.2": 11.1}, "conductivity_over_the_bulk's_if_all_states_had_one_lifetime": 0.586}, "[1-21]": {"in_quanta_of_2e2_over_h_per_nm_of_width": 14.0, "per_area_of_the_cross_section_per_fOhm_m2": 1.57, "the_bulk's_per_fOhm_m2": 2.04, "over_the_bulk's": 0.769, "over_the_bare_film's": 0.915, "quanta_with_the_chemical_potential_shifted_by_eV": {"-0.2": 13.5, "-0.1": 14.6, "+0.1": 11.7, "+0.2": 10.5}, "conductivity_over_the_bulk's_if_all_states_had_one_lifetime": 0.631}}, "density_of_states_at_the_chemical_potential_per_eV_and_atom_of_the_conductor": 1.83, "the_bulk's_density_of_states": 2.21, "mean_of_the_two_faces'_work_functions_eV": 6.21, "adsorption_energy_eV_per_atom": -1.71}, "PBEsol+SOC": {"ballistic_conductance_along": {"[10-1]": {"in_quanta_of_2e2_over_h_per_nm_of_width": 11.2, "per_area_of_the_cross_section_per_fOhm_m2": 1.28, "the_bulk's_per_fOhm_m2": 1.76, "over_the_bulk's": 0.727, "over_the_bare_film's": 0.801, "quanta_with_the_chemical_potential_shifted_by_eV": {"-0.2": 11.4, "-0.1": 11.2, "+0.1": 11.3, "+0.2": 11.2}, "conductivity_over_the_bulk's_if_all_states_had_one_lifetime": 0.646}, "[1-21]": {"in_quanta_of_2e2_over_h_per_nm_of_width": 12.3, "per_area_of_the_cross_section_per_fOhm_m2": 1.41, "the_bulk's_per_fOhm_m2": 1.77, "over_the_bulk's": 0.793, "over_the_bare_film's": 0.903, "quanta_with_the_chemical_potential_shifted_by_eV": {"-0.2": 11.9, "-0.1": 12.7, "+0.1": 11.1, "+0.2": 10.7}, "conductivity_over_the_bulk's_if_all_states_had_one_lifetime": 0.714}}, "density_of_states_at_the_chemical_potential_per_eV_and_atom_of_the_conductor": 1.53, "the_bulk's_density_of_states": 1.74}}, "agreement_on_the_conductance_per_area": {"[10-1]": {"range_across_methods_as_percent_of_their_mean": 15, "it_is": "below the bulk's in every method"}, "[1-21]": {"range_across_methods_as_percent_of_their_mean": 15, "it_is": "below the bulk's in every method"}}, "inside_the_film": {"about": "In PBEsol. The shares of the conductance along [10-1] weigh each state by its projections on the atoms' spheres, which favour d orbitals.", "layers": 3, "spacings_of_the_top_layers_in_the_bulk_and_here_A": [[2.262, 2.276], [2.262, 2.299]], "the_cover": {"atoms_per_nm2": 7.5, "height_over_the_conductor's_highest_atom_A": 1.64, "bonds_within_1.25_times_its_shortest_A": {"Pt": [2.15, 2.16]}, "percent_of_the_conductance": 1.4}, "percent_of_the_conductance_by_layer_from_the_top": [["Pt2", 31.1], ["Pt2", 36.5], ["Pt2", 30.9]]}, "structure_in_PBEsol": {"repeat_A": [[4.1548, 2.3988, 0.0], [-1.3849, 2.3988, 0.0]], "currents'_directions": {"[10-1]": [1.0, 0.0, 0.0], "[1-21]": [0.0, -1.0, 0.0]}, "atoms_A": [["Pt", 2.427, 1.84, 7.342], ["Pt", 1.311, 0.855, 9.573], ["Pt", 0.513, -0.306, 11.915], ["Pt", 3.784, 4.191, 7.337], ["Pt", 2.707, 3.239, 9.703], ["Pt", 1.93, 2.108, 11.914], ["F", 1.21, 0.915, 13.55]]}, "run_times": ["PBEsol relaxation of a bulk crystal, in VASP, 2 runs (1 atoms): 8 to 11 s each on 16 vCPUs (AMD EPYC).", "PBEsol bands of a bulk crystal, in VASP (1 atoms): 111 s on 16 vCPUs (AMD EPYC).", "r²SCAN relaxation of a bulk crystal, in VASP, 2 runs (1 atoms): 14 to 28 s each on 16 vCPUs (AMD EPYC).", "r²SCAN bands of a bulk crystal, in VASP (1 atoms): 319 s on 16 vCPUs (AMD EPYC).", "RPBE relaxation of a bulk crystal, in VASP, 2 runs (1 atoms): 6 to 22 s each on 16 vCPUs (AMD EPYC).", "RPBE bands of a bulk crystal, in VASP (1 atoms): 39 s on 16 vCPUs (AMD EPYC).", "PBEsol bands with spin–orbit coupling of a bulk crystal, in VASP (1 atoms): 564 s on 16 vCPUs (AMD EPYC).", "PBEsol relaxation of a film, in VASP, 13 runs (3 to 7 atoms): 10 to 1,240 s each on 16 vCPUs (AMD EPYC, Intel Xeon).", "PBEsol single point of a film, in VASP, 7 runs (3 to 7 atoms): 21 to 196 s each on 16 vCPUs (AMD EPYC, Intel Xeon).", "PBEsol bands of a film, in VASP, 2 runs (3 to 7 atoms): 413 to 2,411 s each on 16 vCPUs (AMD EPYC).", "PBEsol single point of a bulk crystal, in VASP (1 atoms): 41 s on 16 vCPUs (AMD EPYC).", "r²SCAN bands of a film, in VASP, 2 runs (3 to 7 atoms): 404 to 6,691 s each on 16 vCPUs (AMD EPYC, Intel Xeon).", "r²SCAN single point of a bulk crystal, in VASP (1 atoms): 48 s on 16 vCPUs (AMD EPYC).", "RPBE bands of a film, in VASP, 2 runs (3 to 7 atoms): 185 to 2,461 s each on 16 vCPUs (AMD EPYC, Intel Xeon).", "RPBE single point of a bulk crystal, in VASP (1 atoms): 27 s on 16 vCPUs (Intel Xeon).", "PBEsol bands with spin–orbit coupling of a film, in VASP, 2 runs (3 to 7 atoms): 829 to 13,759 s each on 16 vCPUs (Intel Xeon).", "PBEsol relaxation of a film, in VASP, which ended unfinished, 3 runs (7 atoms): 947 to 1,116 s each on 16 vCPUs (AMD EPYC, Intel Xeon).", "PBEsol relaxation of a molecule, in VASP, 2 runs (2 atoms): 6 to 47 s each on 16 vCPUs (AMD EPYC).", "PBEsol single point of a molecule, in VASP (2 atoms): 12 s on 16 vCPUs (AMD EPYC).", "r²SCAN single point of a film, in VASP (3 atoms): 95 s on 16 vCPUs (Intel Xeon).", "r²SCAN relaxation of a molecule, in VASP, 2 runs (2 atoms): 22 to 31 s each on 16 vCPUs (AMD EPYC).", "r²SCAN single point of a molecule, in VASP (2 atoms): 42 s on 16 vCPUs (AMD EPYC).", "RPBE single point of a film, in VASP (3 atoms): 23 s on 16 vCPUs (Intel Xeon).", "RPBE relaxation of a molecule, in VASP, 2 runs (2 atoms): 8 to 17 s each on 16 vCPUs (AMD EPYC).", "RPBE single point of a molecule, in VASP (2 atoms): 12 s on 16 vCPUs (AMD EPYC)."]}